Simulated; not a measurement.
{"formula": "Zn8TeSe7", "space_group": "F-43m", "property": "surface energy and band edges", "of": {"face": "(3 3 1)", "terminations": ["3 Zn, with Zn at 0.10 Å beneath it as cut", "4 Se, with 4 Zn at 0.35 Å beneath it as cut"]}, "method": {"name": "r²SCAN on a slab", "program": "dft"}, "notes": ["The cut breaks 7.0 Zn–Se (2.45 to 2.48 Å) and 1.4 Zn–Te (2.58 Å) bonds per nm², for the two new faces together.", "The slab's two sides differ, so its energy and stress are their means, and any pair of numbers is in the order of the terminations.", "The slab is bare and stoichiometric. A learned potential (PET-OMat) chose its cut.", "The values leave out spin–orbit coupling.", "The remaining notes are on the crystal's structure and ground state.", "The gap in r²SCAN is typically 20 to 30% too narrow, by our tests.", "With spin–orbit coupling a gap in r²SCAN is usually too narrow, so it needn't be nearer the real one than the gap without."], "caution": "Some of these results are doubtful; see the notes after them.", "structure": {"cell": {"a": 11.449}, "sites": [["Zn", "16e", 0.1299, 0.1299, 0.1299], ["Zn", "16e", 0.6247, 0.6247, 0.6247], ["Te", "4a", 0, 0, 0], ["Se", "4b", 0.5, 0.5, 0.5], ["Se", "24g", 0.5005, 0.25, 0.25]], "relaxed_in": "r²SCAN", "starting_structure": "an ordered model of a disordered alloy, made by putting other elements into a structure from the Materials Project or the Crystallography Open Database and relaxing it with the learned potential PET-OMat", "slab": {"atoms": 96, "thickness_A": 15.8, "surface_cell": {"a": 8.1, "b": 18.1, "gamma": 77.1}}}, "values": {"mean_surface_energy_J_per_m2": null, "ionisation_energy_eV": null, "electron_affinity_eV": null}, "ground_state": {"method": "r²SCAN", "program": "dft", "energy_above_hull_meV_per_atom": 13, "magnetic_order": "none"}, "notes_on_the_results": {"notes": ["As cut, the slab seems to have an electric field inside, from a polar cut or from charge that passes between its sides, and it wasn't relaxed. Another termination of this face needn't have one. Such a field tilts a slab's levels, and makes its energy depend on its thickness. So its figures are unreliable, and none is given as a value."], "on_the_method": {"known_error": "None applies, since it gives no value."}}, "run_times": {"this_property": ["The learned potential PET-OMat, first guess at the structure, which DFT may not use (16 atoms): 8 s on 4 vCPUs (Intel Xeon).", "The learned potential PET-OMat, screening and relaxations of candidate slabs, 3 runs (at most 128 atoms): from 39 s to 4.2 min (both of those: 1 face) on 16 vCPUs, summing to 8.4 min.", "r²SCAN single point, 12 runs: from 19 s (32 atoms, 9 k-points, cell with vacuum) to 6.6 min (96 atoms, 21 k-points, cell with vacuum) on 16 vCPUs (AMD EPYC), summing to 24 min.", "r²SCAN single point, 4 runs: from 15 s (16 atoms, 36 k-points) to 52 s (16 atoms, 90 k-points) on 4 vCPUs (AMD EPYC), summing to 2.0 min.", "r²SCAN relaxation in a fixed cell, 4 runs (4 k-points, cell with vacuum): from 23 s (32 atoms, 4 steps) to 43 s (80 atoms, 4 steps) on 16 vCPUs (AMD EPYC), summing to 2.1 min.", "r²SCAN single point with band energies, 2 runs (cell with vacuum): 80 s (48 atoms, 9 k-points, bands at 16 k-points) and 2.5 min (80 atoms, 6 k-points, bands at 14 k-points) on 16 vCPUs (AMD EPYC).", "r²SCAN single point with band energies (16 atoms, 3×3×3 k-mesh, bands at 1 k-point): 12 s on 4 vCPUs (AMD EPYC).", "HSE06 single point (16 atoms, 3×3×3 k-mesh): 24 s on 16 vCPUs (AMD EPYC).", "HSE06 single point, 2 runs (4 k-points, cell with vacuum): 13 min (32 atoms) and 48 min (48 atoms) on 16 vCPUs (AMD EPYC).", "Together these used 27 vCPU-hours.", "These runs were for 4 cuts of its faces together."]}}